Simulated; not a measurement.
{"formula": "SnSe", "space_group": "Pnma", "property": "vacancy", "of": {"defect": "Sn vacancy", "charge": 0}, "method": {"name": "r²SCAN+rVV10 supercell, relaxed in a fixed cell", "program": "dft", "known_error": "In 25 pure metals the vacancy's energy was 0.3 eV from the measured one on average and up to 1.1 eV off, and five vacancies other than O's in compounds with a gap were 0.2 to 1.1 eV too low; no alloy or metallic compound was checked, and of magnetic compounds only two oxides, whose O vacancies were 0.3 and 0.9 eV too high."}, "notes": ["It is in a supercell of 64 atoms that repeats every 12.3 Å.", "In the compound the chemical potential of Sn is at most its element's, and wherever it is lower, the vacancy costs less by as much.", "A hybrid might put the form with bonded anions lowest, since a functional without exact exchange favours holes that are spread out. HSE with 34.5% exact exchange and spin–orbit coupling puts the Te–Te pair of CdTe's Cd vacancy 0.52 eV under the tetrahedral form (Kavanagh et al., arXiv:2103.00984).", "This functional tends to spread holes that may really be localised, with a distortion and a deep level, and no starting structure was made to localise a single one.", "Only the neutral defect was calculated, though in a crystal with a gap a charged one may cost less.", "The values leave out spin–orbit coupling."], "caution": "Some of these results are doubtful; see the notes after them.", "structure": {"cell": {"a": 11.528, "b": 4.121, "c": 4.577}, "sites": [["Sn", "4c", 0.1179, 0.25, 0.1162], ["Se", "4c", 0.3536, 0.25, 0.0145]], "relaxed_in": "r²SCAN+rVV10", "starting_structure": "a calculated one from the Materials Project"}, "values": {"formation_energy_with_its_atom_put_in_its_element_eV": 1.87, "the_same_with_no_atom_moved_eV": 2.25, "element_as": "grey Sn (space group Fd-3m)", "change_of_net_moment_muB": 0.0}, "ground_state": {"method": "r²SCAN+rVV10", "program": "dft", "energy_above_hull_meV_per_atom": 0, "magnetic_order": "none"}, "notes_on_the_results": {"notes": ["Relaxing moves the nearest atoms: 3 Se by 0.11 Å outwards on average.", "The crystal's gap in r²SCAN+rVV10 is 0.87 eV, and the vacancy leaves 2.0 holes in the valence band or near it. Electrons or holes crowd the band of so small a cell, and an estimate of that, 0.20 eV, has been taken off the energy. Even so, the vacancy's energy can lie 0.5 eV from a lone one's.", "A learned potential (PET-OMat) gave DFT its first guess, and found no other low minimum by pushing the atoms around this vacancy. Four further starting structures for DFT had a new bond between two of the vacancy's anions. Those gave no clearly lower form. Also relaxed: the same site from a starting structure with bonded anions, 0.42 eV higher (its largest move is Se's 1.17 Å and its shortest new contact is Se–Se at 2.41 Å); the same site from a starting structure with bonded anions, 0.45 eV higher (its largest move is Se's 0.92 Å and its shortest new contact is Se–Se at 2.48 Å).", "The remaining notes are on the crystal's structure and ground state.", "At its size, the gap in r²SCAN+rVV10 is typically 20 to 40% too narrow, by our tests, and can be under half the real one."]}, "run_times": {"this_property": ["The learned potential PET-OMat, relaxations of a supercell with a vacancy (63 atoms, 1 defect position): 49 s on 16 vCPUs (AMD EPYC).", "r²SCAN+rVV10 relaxation in a fixed cell, 6 runs (4 k-points): from 56 s (63 atoms, 7 steps) to 2.3 min (63 atoms, 12 steps) on 16 vCPUs (AMD EPYC), summing to 8.1 min.", "r²SCAN+rVV10 single point, 12 runs (63 atoms): from 31 s (4 k-points) to 81 s (4 k-points, spin-polarised) on 16 vCPUs (AMD EPYC), summing to 12 min.", "r²SCAN+rVV10 single point, 2 runs (8 atoms): 10 s (32 k-points) and 17 s (128 k-points) on 4 vCPUs (AMD EPYC).", "Together these used 5.7 vCPU-hours.", "Its runs, timed or not, include those on the perfect crystal, but not any shared ones behind its element's energy."]}}